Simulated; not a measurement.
{"material": "amorphous Sb₅Se₈₇Te₈", "family": "infrared chalcogenide glasses", "design": {"base": "Se", "second": "Te", "second_percent": 8, "third": "Sb", "third_percent": 5, "fourth": null, "fourth_percent": 0}, "nominal_atomic_percent": {"Sb": 5.0, "Se": 87.0, "Te": 8.0}, "method": "One cell of this glass, which learned potentials quenched from the melt and DFT then relaxed. One cell's values scatter about the glass's. The melts were cooled under a load, which was chosen to bring six trial glasses near their measured densities. So fast a quench leaves more disorder than a real glass has, and the composition may really crystallise or unmix. The cells were relaxed in r²SCAN+rVV10 at one k-point, without spin, first by VASP and then more tightly by our DFT code, which moved this cell's atoms by up to 2.05 Å. The density, the neighbours, the spectrum and HSE06's levels are our DFT code's, of the cells as it left them. The moduli, the formation energy and any dielectric constant are VASP's, of the cells as VASP had left them. A cell counts as relaxed if no force is over 0.15 eV/Å. A learned potential proposes how the ions follow a strain or a field, and directions in which it slides are pinned. That can leave one cell's modulus a fifth too high. The moduli are Voigt's averages, an upper bound. Neighbours are counted within 0.4 Å of the sum of their covalent radii but not across four-membered rings, and their means are over the atoms. The mean bond length averages each kind of bond's median. The formation energy is from the elements' crystals and molecules, whose runs had their own cutoff and k-meshes, with no correction. The electrons' responses are plain r²SCAN's. The spectrum is our DFT code's, of independent electrons on a 2×2×2 mesh, with the empty bands raised by HSE06's shift. Tauc's line is fitted where α is 100,000 to 400,000 per cm. The index is at 1550 nm, from that spectrum alone. The index leaves out the defects' absorption, below the Tauc gap or under 0.25 eV in r²SCAN. From that cut up to the foot of the range of Tauc's fit, or to 0.2 eV above the cut if that is higher, ε₂ is capped by a curve of Tauc's form, (1 − cut/E)², which is scaled to meet the spectrum there, so that ε₂ falls to zero with no step. That shape is a choice. The cut, and the share of ε₂ that the cap keeps, are the whole glass's. A nearly gapless cell's index can be a fifth from the others'. In plain r²SCAN this cell's gap is 0.63 eV at Γ, but 0.31 eV on the spectrum's mesh, so a gap at Γ overstates its band gap.", "check_against_measurements": {"summary": "Against measurements on chalcogenide films and glasses, this method's mean error, and its root-mean-square error in a change, were: density 3% low and 4% (32 cases, and 1 with no value); Young's modulus 14% low and 20% (32 cases); index 7% high and 11% (18 cases); dielectric constant κ 4% high and 24% (8 cases, and 2 with no value); Tauc gap 22% low and 29% (27 cases). Over amorphous materials of all sorts, they were 1% high and 2% for 50 bond lengths, and 1% high and 13% for 53 coordination numbers. Between like materials the Tauc gap did no better than predicting no change. There were too few cases to judge dielectric constant κ. No formation energy or thermal conductivity was compared. The check didn't have the cap on the spectrum, or our DFT code's relaxation, spectra and levels, so the errors with those are untested.", "properties": {"density": {"bar": "met", "least_change_taken_as_resolved": "10%"}, "Young's modulus": {"bar": "missed, with an error in a change of 20%, against a bar of 13% and 44% for predicting no change", "least_change_taken_as_resolved": "22%"}, "refractive index": {"bar": "missed, with an error in a change of 11%, against a bar of 3.5% and 22% for predicting no change", "least_change_taken_as_resolved": "13%"}, "mean bond length": {"bar": "missed, with an error in a change of 2.7% among films, against a bar of 2% and 22% for predicting no change", "least_change_taken_as_resolved": "4%"}, "mean coordination number": {"bar": "missed, with an error in a change of 13% (15% among films), against a bar of 10% and 69% for predicting no change", "least_change_taken_as_resolved": "17%"}}, "failed": {"Tauc gap, between like materials": "an error in a change of 29%, against a bar of 9% and 24% for predicting no change"}}, "atoms_in_the_cell": {"Sb": 6, "Se": 88, "Te": 8}, "density_g_per_cm3": 4.47, "youngs_modulus_gpa": null, "mean_coordination": 2.02, "mean_bond_length_angstrom": 2.439, "formation_energy_ev_per_atom": 0.077, "refractive_index": 3.027, "tauc_gap_ev": 0.992, "bulk_modulus_gpa": null, "shear_modulus_gpa": null, "hse06_gap_between_levels_at_gamma_ev": 0.91, "failures": ["It gave no response to a field. As VASP had left it, its gap in r²SCAN is under 0.25 eV, which is too narrow for a finite field."], "structure_from_the_learned_potential": {"cubic_cell_side_angstrom": 14.661, "positions_angstrom": {"Sb": [[9.899, 12.224, 9.371], [11.121, 5.434, 3.955], [14.317, 0.917, 10.925], [10.359, 1.127, 5.315], [5.771, 0.837, 13.368], [14.579, 14.097, 2.877]], "Se": [[3.985, 13.843, 6.241], [7.294, 4.347, 12.787], [0.937, 11.693, 0.292], [1.536, 5.02, 13.927], [6.199, 7.746, 6.228], [12.031, 14.532, 6.89], [9.027, 3.823, 3.832], [7.507, 7.744, 0.321], [11.732, 5.763, 13.58], [2.493, 14.005, 11.543], [9.611, 8.324, 12.252], [9.127, 0.052, 9.413], [6.572, 6.048, 1.813], [13.372, 2.991, 6.915], [13.056, 9.52, 7.085], [9.102, 10.536, 12.409], [12.988, 7.316, 7.868], [1.451, 11.998, 2.596], [3.336, 10.13, 11.537], [5.582, 11.143, 0.828], [0.367, 10.334, 8.144], [3.193, 5.378, 5.719], [4.331, 7.522, 3.131], [3.237, 11.063, 9.378], [6.414, 0.059, 1.298], [11.072, 3.413, 6.511], [1.814, 1.86, 8.441], [8.623, 3.4, 9.343], [7.825, 0.041, 7.452], [11.746, 13.407, 10.857], [3.539, 9.256, 7.953], [12.424, 11.691, 12.315], [0.45, 14.577, 8.625], [14.656, 11.381, 11.676], [13.942, 8.507, 3.858], [12.461, 4.436, 9.967], [3.201, 1.216, 1.894], [1.286, 11.091, 5.529], [14.42, 6.936, 2.269], [2.664, 6.306, 10.51], [10.594, 12.983, 3.649], [2.194, 6.965, 12.632], [5.521, 2.978, 7.142], [2.502, 0.823, 5.421], [11.792, 8.102, 13.29], [10.38, 6.533, 1.685], [13.363, 4.911, 12.062], [7.261, 13.554, 12.401], [0.378, 1.762, 14.166], [5.3, 2.079, 10.806], [12.41, 1.51, 3.557], [3.79, 4.38, 7.834], [12.165, 2.109, 9.801], [12.332, 3.236, 1.943], [2.664, 5.035, 1.331], [14.602, 8.096, 0.093], [8.402, 13.641, 0.66], [7.756, 11.462, 5.341], [14.525, 3.646, 4.959], [7.503, 4.199, 7.413], [1.286, 2.914, 10.523], [0.42, 14.381, 5.424], [4.222, 9.443, 0.096], [8.059, 2.117, 13.014], [9.464, 7.424, 8.751], [5.116, 6.167, 10.336], [5.95, 9.185, 8.061], [9.165, 9.463, 7.713], [6.663, 13.019, 3.946], [5.908, 8.959, 4.247], [2.421, 0.683, 14.348], [13.317, 0.068, 14.499], [11.729, 1.134, 13.239], [2.94, 9.053, 2.081], [4.424, 12.495, 4.374], [1.474, 8.919, 4.885], [13.767, 10.22, 0.482], [5.958, 12.712, 10.639], [8.099, 4.177, 1.7], [9.234, 6.824, 5.109], [11.577, 7.679, 9.742], [12.798, 12.207, 3.277], [11.139, 12.368, 7.034], [0.007, 9.441, 10.406], [8.794, 4.945, 11.067], [5.819, 7.298, 12.191], [10.136, 14.6, 1.921], [0.908, 5.628, 5.796]], "Te": [[10.403, 2.703, 0.256], [5.916, 9.911, 11.682], [6.896, 12.257, 7.667], [7.959, 9.971, 1.365], [4.58, 3.333, 1.417], [11.038, 8.897, 2.193], [10.25, 9.124, 5.137], [4.079, 0.165, 9.855]]}}, "structure_relaxed_by_dft": {"cubic_cell_side_angstrom": 14.786, "positions_angstrom": {"Sb": [[10.503, 12.537, 8.804], [11.053, 5.802, 4.201], [14.586, 0.624, 10.887], [10.704, 1.596, 5.469], [6.06, 0.173, 13.318], [14.606, 14.347, 2.832]], "Se": [[4.23, 14.108, 5.743], [6.876, 4.094, 12.851], [0.541, 11.843, 0.361], [1.362, 5.213, 13.838], [6.346, 7.3, 6.296], [12.685, 0.397, 6.74], [8.914, 4.231, 4.206], [7.348, 7.376, 0.13], [11.092, 5.788, 13.862], [3.368, 13.732, 10.7], [9.544, 9.063, 12.984], [9.307, 0.057, 8.805], [6.39, 5.888, 1.687], [13.663, 3.395, 7.043], [13.337, 10.068, 7.555], [10.076, 9.778, 10.809], [13.775, 7.819, 8.021], [1.075, 12.09, 2.76], [4.157, 10.419, 11.438], [5.388, 10.628, 0.043], [0.596, 11.003, 8.384], [3.375, 5.45, 5.838], [3.859, 7.389, 3.433], [3.599, 11.552, 9.476], [6.302, 14.591, 1.124], [11.346, 3.793, 6.851], [1.765, 1.509, 8.14], [8.649, 3.45, 9.594], [7.85, 14.499, 6.981], [11.759, 13.626, 10.848], [3.341, 9.013, 8.062], [12.4, 11.924, 12.347], [0.581, 14.295, 8.585], [14.749, 11.84, 12.07], [14.097, 8.883, 4.18], [13.016, 4.263, 10.566], [2.969, 1.09, 1.052], [1.244, 11.642, 5.663], [14.348, 7.238, 2.618], [2.391, 6.19, 10.39], [10.589, 13.55, 3.985], [1.952, 7.089, 12.438], [5.768, 3.055, 7.06], [2.981, 0.917, 4.552], [11.567, 8.127, 13.744], [9.861, 7.365, 2.462], [12.974, 4.752, 12.907], [8.013, 13.321, 12.806], [0.116, 2.134, 13.766], [4.685, 2.424, 10.825], [12.511, 2.02, 3.56], [3.837, 4.127, 7.827], [12.479, 2.036, 10.103], [11.987, 3.534, 1.795], [2.671, 5.05, 0.99], [14.598, 8.204, 0.345], [8.455, 13.618, 1.03], [7.756, 11.154, 5.218], [14.627, 4.389, 5.126], [7.626, 4.382, 7.678], [1.427, 2.616, 10.163], [0.731, 0.464, 5.149], [3.636, 9.093, 0.235], [7.932, 1.923, 12.871], [10.871, 6.432, 9.662], [4.881, 6.044, 10.41], [5.321, 8.088, 8.515], [9.336, 8.246, 9.211], [6.423, 12.315, 3.536], [5.547, 8.633, 4.656], [2.035, 0.787, 13.685], [13.262, 0.468, 14.549], [11.311, 0.926, 13.479], [2.855, 9.277, 2.467], [4.267, 12.14, 4.435], [1.476, 9.38, 5.246], [13.584, 10.29, 0.521], [7.345, 12.547, 10.645], [8.041, 4.217, 2.023], [9.549, 7.002, 6.018], [12.832, 7.589, 10.155], [12.66, 12.652, 3.297], [12.087, 12.899, 6.785], [0.457, 10.067, 10.702], [8.56, 4.916, 11.389], [5.503, 7.052, 12.31], [9.92, 0.23, 2.238], [1.174, 6.057, 6.154]], "Te": [[10.106, 2.712, 0.214], [6.694, 10.127, 11.092], [6.794, 12.175, 7.309], [7.262, 9.609, 1.421], [4.422, 3.207, 0.841], [10.907, 9.501, 3.247], [10.402, 9.345, 6.069], [4.618, 0.581, 9.274]]}}, "structure_as_vasp_had_left_it": {"cubic_cell_side_angstrom": 14.75, "positions_angstrom": {"Sb": [[9.93, 12.369, 9.224], [11.297, 5.406, 3.962], [14.206, 0.973, 11.092], [10.505, 1.273, 5.394], [6.022, 0.49, 13.28], [14.627, 14.036, 2.982]], "Se": [[3.89, 13.772, 6.107], [7.283, 4.232, 12.862], [0.936, 11.762, 0.402], [1.488, 5.113, 13.966], [6.342, 7.609, 5.94], [12.155, 14.617, 6.926], [9.079, 3.947, 3.957], [7.655, 7.735, 0.345], [11.715, 5.879, 13.769], [2.914, 13.906, 11.009], [9.686, 8.165, 12.325], [9.043, 0.086, 9.19], [6.616, 6.112, 1.836], [13.443, 3.004, 7.071], [13.48, 9.333, 7.15], [8.965, 10.324, 12.039], [13.169, 7.346, 8.301], [1.319, 11.9, 2.845], [3.575, 10.154, 11.517], [5.685, 11.09, 0.387], [0.489, 10.459, 8.369], [3.159, 5.595, 6.168], [4.07, 7.475, 3.168], [3.508, 11.007, 9.342], [6.423, 14.618, 1.073], [11.158, 3.513, 6.704], [1.62, 1.849, 8.496], [8.67, 3.533, 9.409], [7.656, 14.585, 7.291], [11.857, 13.608, 10.659], [3.547, 9.051, 7.989], [12.449, 12.052, 12.328], [0.377, 14.637, 8.852], [14.723, 11.673, 11.87], [14.266, 8.546, 3.946], [12.502, 4.529, 10.132], [3.259, 1.1, 1.313], [1.093, 11.206, 5.673], [14.544, 7.006, 2.29], [2.797, 6.405, 10.643], [10.574, 13.169, 3.794], [2.216, 7.068, 12.754], [5.623, 3.199, 7.189], [2.479, 0.761, 5.408], [11.803, 8.232, 13.547], [10.383, 6.676, 1.84], [13.35, 5.115, 12.223], [7.76, 13.407, 12.548], [0.199, 1.964, 14.217], [4.799, 2.597, 10.999], [12.513, 1.628, 3.649], [3.815, 4.337, 8.155], [12.031, 2.241, 10.224], [12.253, 3.22, 1.882], [2.658, 4.987, 1.25], [14.596, 8.203, 0.066], [8.537, 13.587, 0.716], [7.697, 11.408, 5.271], [14.634, 3.89, 5.246], [7.505, 4.528, 7.598], [1.182, 2.91, 10.572], [0.293, 14.603, 5.518], [4.315, 9.271, 0.008], [8.137, 1.986, 12.833], [9.519, 7.584, 8.834], [5.225, 6.264, 10.565], [5.897, 8.645, 8.037], [9.222, 9.537, 7.621], [6.768, 13.156, 4.02], [5.594, 8.997, 4.25], [2.223, 0.81, 13.948], [13.35, 0.223, 0.085], [11.557, 0.759, 13.528], [2.974, 9.139, 1.955], [4.484, 12.688, 4.093], [1.67, 9.092, 4.963], [13.829, 10.334, 0.522], [6.458, 12.525, 10.796], [8.149, 4.294, 1.811], [9.641, 6.914, 5.336], [11.527, 7.943, 9.973], [12.67, 12.271, 3.221], [11.24, 12.46, 6.953], [0.116, 9.683, 10.7], [8.86, 4.935, 11.243], [5.949, 7.243, 12.484], [10.034, 0.009, 2.113], [0.87, 5.833, 6.216]], "Te": [[10.355, 2.636, 0.207], [6.246, 9.882, 11.417], [6.994, 12.111, 7.688], [7.992, 10.024, 1.299], [4.561, 3.311, 1.075], [11.121, 9.011, 2.315], [10.728, 9.165, 5.263], [4.258, 0.646, 9.642]]}}, "notes_on_the_results": {"why_null": "Values of youngs_modulus_gpa, bulk_modulus_gpa and shear_modulus_gpa that aren't known to be sound are left out."}, "run_times": ["melt and quench on a learned NEP in LAMMPS, and an anneal on PET-MAD-S 1.6, 6 runs (97 to 103 atoms): 696 to 1,310 s each on 4 vCPUs (AMD EPYC, Intel Xeon).", "r²SCAN+rVV10 relaxation in our DFT code, 5 runs (97 to 103 atoms): 161 to 648 s each on 8 vCPUs (AMD EPYC, Intel Xeon).", "r²SCAN optical spectrum and HSE06 levels in our DFT code, 5 runs (97 to 103 atoms): 139 to 273 s each on 16 vCPUs (AMD EPYC)."]}